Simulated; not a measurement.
{"formula": "CsLaNb2O7", "space_group": "P4/mmm", "property": "Seebeck coefficient against doping and temperature", "of": {"carriers": "holes"}, "method": {"name": "Boltzmann equation at a constant relaxation time, on HSE06's bands with spin–orbit coupling, as our own script fitted them to its levels and r²SCAN's", "program": "The DFT code and BoltzTraP2 26.3.1", "known_error": "In our only tests with gaps over 1 eV in r²SCAN, on three oxides and TiCoSb, whose gaps reach 2.2 eV, it fell short of all 14 measured coefficients, typically by a third. Our checks add no k-points between the lines that a note describes, so a value can occasionally be off by several times what they show, above all where many bands cross near an edge, as in a supercell."}, "notes": ["Each mass is that of one parabolic band with as many holes and the same conductivity or Seebeck coefficient.", "While one sign of carrier conducts, the coefficient depends on how the relaxation time changes with energy, and not on its length. The second set of values has scattering in proportion to the density of states, which in doped crystals missed measurements by more, nearly always falling short, and sometimes had the wrong sign.", "Doping only moves the Fermi level in the static crystal's bands, which is crude at 10²¹ per cm³. Phonon drag and polarons are left out, and whether the crystal can be so doped or so heated isn't calculated.", "The remaining notes are on the crystal's structure and ground state.", "The gap in r²SCAN is typically 20 to 30% too narrow, by our tests."], "caution": "Some of these results are doubtful; see the notes after them.", "structure": {"cell": {"a": 3.902, "c": 11.356}, "sites": [["Cs", "1a", 0, 0, 0], ["La", "1b", 0, 0, 0.5], ["Nb", "2h", 0.5, 0.5, 0.3002], ["O", "1d", 0.5, 0.5, 0.5], ["O", "2h", 0.5, 0.5, 0.1441], ["O", "4i", 0, 0.5, 0.3372]], "relaxed_in": "r²SCAN", "starting_structure": "a measured one from the Crystallography Open Database"}, "values": {"net_doping_per_cm3": [1e+18, 1e+19, 1e+20, 1e+21], "seebeck_coefficient_microvolt_per_K": {"300 K": [686, 487, 290, 108], "600 K": [764, 566, 368, 178], "900 K": [810, 612, 414, 220]}, "seebeck_coefficient_with_scattering_by_density_of_states_microvolt_per_K": {"300 K": [664, 466, 268, 80], "600 K": [730, 531, 333, 142], "900 K": [771, 573, 375, 181]}, "seebeck_coefficient_by_axis_microvolt_per_K": {"a": {"300 K": [686, 488, 290, 108], "600 K": [762, 564, 366, 176], "900 K": [805, 607, 409, 214]}, "c": {"300 K": [null, null, null, null], "600 K": [null, null, null, 412], "900 K": [1002, 804, 605, 401]}}, "conductivity_over_relaxation_time_1e18_per_ohm_m_s": {"300 K": [0.01, 0.1, 1.0, 9.3], "600 K": [0.0091, 0.091, 0.91, 8.7], "900 K": [0.0083, 0.083, 0.82, 7.9]}, "conductivity_over_relaxation_time_by_axis_1e18_per_ohm_m_s": {"a": {"300 K": [0.015, 0.15, 1.5, 14], "600 K": [0.014, 0.14, 1.3, 13], "900 K": [0.012, 0.12, 1.2, 12]}, "c": {"300 K": [null, null, null, null], "600 K": [null, null, null, 0.31], "900 K": [0.0006, 0.0061, 0.062, 0.74]}}, "fermi_level_below_the_valence_band_top_eV": {"300 K": [-0.15, -0.09, -0.02, 0.07], "600 K": [-0.34, -0.22, -0.1, 0.04], "900 K": [-0.56, -0.38, -0.2, 0.0]}, "conductivity_mass_in_electron_masses": {"300 K": [2.8, 2.8, 2.8, 3.0], "600 K": [3.1, 3.1, 3.1, 3.3], "900 K": [3.4, 3.4, 3.4, 3.6]}, "seebeck_mass_in_electron_masses": {"300 K": [4.4, 4.4, 4.4, 3.9], "600 K": [4.1, 4.1, 4.0, 4.0], "900 K": [3.9, 3.9, 3.9, 3.8]}, "highest_power_factor_over_relaxation_time_1e10_W_per_m_K2_s": {"300 K": 12, "600 K": 28, "900 K": 38}, "doping_at_that_power_factor_per_cm3": {"300 K": 5e+20, "600 K": 1e+21, "900 K": 1e+21}, "seebeck_coefficient_at_that_power_factor_microvolt_per_K": {"300 K": 162, "600 K": 178, "900 K": 220}, "gap_of_these_bands_eV": 3.07}, "ground_state": {"method": "r²SCAN", "program": "dft", "energy_above_hull_meV_per_atom": 10, "magnetic_order": "none"}, "notes_on_the_results": {"notes": ["The bands are r²SCAN's, corrected by a fit to HSE06's own levels at 54 k-points. Near the edges the fit misses a point that is left out of it by about 2 meV, on average.", "The bands have a gap of 3.07 eV, against a gap of 2.08 eV in r²SCAN with spin–orbit coupling. HSE06 places f bands only roughly, so these results would be unreliable if the narrow f bands of La lay near a band edge, which this calculation doesn't tell.", "Within 0.3 eV of their top, the valence bands have maxima at M (one valley, shared by 2 bands), at Z (one valley, 0.22 eV lower) and at a point near k = (0.17, 0.17, 0) (4 valleys, 0.24 eV lower). Here k is in the reciprocal axes of the conventional cell. Valleys with a barrier of under 15 meV between them count as one. Where two bands cross, the interpolation can make the crossing look like a valley.", "The sums count the calculated bands' states within 1.2 eV of the band edges, with BoltzTraP2's limit on the Fermi function's argument (fd._FD_XMAX) set to 60. For the second set, our script finds the mean squared velocity at each energy in bins of 0.005 meV, on up to eight randomly shifted k-meshes.", "BoltzTraP2 interpolated the bands from 621 k-points that symmetry leaves distinct, and misses further points near the edges by about 1 meV. The crystal's lattice planes lie up to 11.4 Å apart, so each k-point near a band edge was put on a line of 16 across the zone, at right angles to those planes. As a check, the sums were repeated with lines of half as many, and with a Fourier series that is smoother from one line to the next, each time with other random shifts. That changes the given tables of Seebeck coefficients and conductivities by 2% or less, with a coefficient's size taken as at least 86 μV/K and at most 500. The values along an axis are null wherever it conducts under 2% as well as the best, since the fit's errors of a few meV can exceed the bands' own dispersion along it.", "The values without an axis are for grains of all orientations side by side. It can conduct under 5% as well along c as it does at best, so the coefficient there is of little use.", "The highest power factor is sought among the dopings of 10¹⁷ to 10²¹ per cm³ that give the coefficient the carriers' own sign, and leave the Fermi level within 0.5 eV of the gap. At 600 and 900 K it is still rising at one of those limits."]}, "run_times": {"this_property": ["r²SCAN+SOC single point with band energies, 3 runs (11 atoms, 50 k-points): from 14 s (bands at 40 k-points) to 28 s (bands at 115 k-points) on 16 vCPUs (Intel Xeon), summing to 56 s.", "r²SCAN+SOC single point with band energies, 3 runs (11 atoms, 50 k-points): from 20 s (bands at 4 k-points) to 24 s (bands at 9 k-points) on 4 vCPUs (Intel Xeon), summing to 68 s.", "Gaussian-process model of a hybrid's correction to the bands, 3 runs: 1 s each on 4 vCPUs (AMD EPYC), summing to 3 s.", "HSE06+SOC single point with band energies, 2 runs (11 atoms, 18 k-points, light settings): 55 s (bands at 28 k-points) and 79 s (bands at 20 k-points) on 16 vCPUs (Intel Xeon).", "r²SCAN+SOC single point with band energies, 3 runs (11 atoms, 50 k-points): from 25 s (bands at 148 k-points) to 28 s (bands at 147 k-points) on 16 vCPUs (Intel Xeon), summing to 79 s.", "BoltzTraP2, band interpolation and Boltzmann transport, 3 runs (11 atoms, 7 bands): from 14 s (337 irreducible k-points) to 28 s (621 irreducible k-points) on 4 vCPUs (AMD EPYC), summing to 66 s.", "BoltzTraP2, band interpolation and search for valleys (11 atoms, 7 bands, 185 irreducible k-points): 4 s on 4 vCPUs (AMD EPYC).", "Together these used 81 vCPU-minutes."]}}